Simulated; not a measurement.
{"title": "HF breaking the last Si–N back bond of (*NH)Si(CH₃)₃, with NH₃ as the proton's relay, on α-cristobalite SiO₂(101) with 4.9 single silanols per nm²", "sort": "cleavage of the last back bond", "process": "chemical etching, by neutral molecules or atoms in a vacuum, with no ions, light or solvent", "equation": "(*NH)Si(CH₃)₃ + HF(g) + NH₃(g) → *NH₂ + NH₃(g) + SiF(CH₃)₃(g)", "notation": "A star marks an atom that is bound to the rest of the solid, a dot a dangling bond, and (g) one molecule or atom in the gas.", "surface": "α-cristobalite SiO₂(101) with 4.9 single silanols per nm². In place of one OH, a further Si atom with CH₃, CH₃ and CH₃ was bound to the surface through NH.", "molecules": ["HF, hydrogen fluoride", "NH₃, ammonia"], "series": [{"series": "A molecule breaks one of a surface atom's bonds (the etchant: HF; the surface: α-cristobalite SiO₂(101) with 4.9 single silanols per nm²; the site: 1; the bond: to *NH (a back bond); the atom's end groups: (CH₃)₃; the atom's bonds to the solid: 1; the added atom: Si through NH)", "what_changes": "the proton's relay", "here": "NH₃"}, {"series": "A molecule breaks one of a surface atom's bonds (the etchant: HF; the proton's relay: NH₃; the surface: α-cristobalite SiO₂(101) with 4.9 single silanols per nm²; the site: 1; the bond: to *NH (a back bond); the atom's bonds to the solid: 1; the added atom: Si through NH)", "what_changes": "the atom's end groups", "here": "(CH₃)₃"}], "method": {"slab": "The slab was cut from the bulk crystal, with two sheets of tetrahedra. Its lowest layers are held at the bulk's places, and their cut bonds are capped with H. Its top was annealed with the learned potential PET-MAD-S 1.6, and r²SCAN+rVV10 then chose among several forms. For this record DFT relaxed all but the 40 held atoms of the slab's 125 (Si₃₃C₃H₂₅NO₆₃), in a periodic cell of 12.86 by 12.86 Å at 99° (1.63 nm²) that is 27.5 Å high. The cell's sides and the held atoms' places were set beforehand, with our DFT code, another plane-wave PAW code.", "dft": "Plane-wave PAW DFT in VASP 6.6.1, with a cutoff of 500 eV, the Γ point alone, Gaussian smearing of 0.01 eV and a dipole correction. Each gas is one molecule in a box, at the same cutoff. The PAW datasets are VASP's C_GW_new, F_GW_new, H_GW, N_GW_new, O_GW_new and Si, whose projectors are applied in real space on slabs. Structures were converged on r²SCAN+rVV10's own forces, to 0.03 eV/Å unless a doubt says otherwise, by our optimiser, in which a learned potential only chooses the next point. Each energy is then a single point from a fresh start, with its total moment held at a whole number. Where a closed shell on a slab had orbitals that polarise easily, or a narrow gap, a start with opposed moments was tried too, and a triplet if that won, if the gap was narrow or, in r²SCAN+rVV10, if one atom had filled and empty levels close together. A molecule with a small gap was tried at other total moments. Other methods began from r²SCAN+rVV10's moments, and on a slab kept an open shell's total. The lowest state is given, and that search can miss a lower one. The values in HSE06-D3(BJ), rev-vdW-DF2 and RPBE are such single points on r²SCAN+rVV10's structures, and not those methods' own minima or saddles. RPBE has no dispersion term, so can put a state that dispersion binds, as it does a large adsorbed molecule, far too high. Short launches in RPBE start each run, seed its spins, and print the charges of r²SCAN+rVV10's orbitals, which they then hold still. Their energies and forces, of which VASP can warn, aren't used. HSE06's exact exchange is on VASP's coarser grid (PRECFOCK = Fast), which by an estimate puts about 1% of such cases off by 0.02 to 0.05 eV, or over 10% of a small value.", "search": "Paths were searched with the potential PET-MAD (PET-MAD-S 1.6, learned from r²SCAN without spin), with D3(BJ) added. From 1 choice of reacting atoms it relaxed 179 poses with the bonds half made, tried to climb from 31 of them to saddles, and drove the bonds from 16 other starts, and found 6 paths, repeats included. 5 of the lowest paths were then tried in DFT. Each saddle has a negative curvature in DFT, and was followed down on both sides. A lower path, or another reaction altogether, may exist. Any barrier between the gas and the path's start wasn't searched for in DFT. Beside those counts, a second search from 40 new starts, with another learned potential, offered DFT two further paths. The lowest product was also sought by a second search, from new starts. Adsorbed forms were then sought again, by 236 relaxations on PET-MAD, this time also keeping those in which a proton passes to a base. DFT relaxed 2 of the new forms. DFT also relaxed an adsorbed form that an earlier search had met on this surface, for this step or another. That gave the adsorbed complex, in which one gas lies 5.5 Å from the nearest of the surface's reacting atoms. ", "clusters": "A value “on a cluster” is the slab's in HSE06-D3(BJ), plus the named method's less HSE06-D3(BJ)'s on C3H17FN2Si2, which is cut from each structure around the reacting atoms, with H on its 3 cut bonds. A gas is its own cluster. Those runs are PySCF's, all-electron and scalar-relativistic (X2C), with density fitting and no counterpoise correction. The functionals are in x2c-TZVPPall with added diffuse functions, and the VV10 and rVV10 terms are evaluated on densities that were converged without them. CCSD(T) is on restricted Hartree–Fock orbitals in x2c-TZVPPall, with a frozen core, and without the empty natural orbitals that MP2 and HSE06 hardly fill. MP2 adds those orbitals and the step to x2c-QZVPPall with diffuse functions, without extrapolating. Whatever the cluster leaves out, such as most of a molecule's binding by dispersion, stays the hybrid's. As a test of the cut, the change from r²SCAN+rVV10 to HSE06-D3(BJ) in the reaction energy differs by 0.07 eV between cluster and slab, or 11% of that value. In six steps of deposition, ωB97M-V's values on a cluster lay a mean 0.07 eV (6%) from its values on the whole slab in our DFT code, mostly binding more, and 0.19 eV (25%) for one adsorption.", "zero_point_terms": "They are harmonic, from the vibrations of 17 atoms at and around the reacting bonds, with all the others held. DFT's are from central differences of 0.03 Å, which soften the turning of an X–H, so that a free H₂'s or HF's reads up to about 200i cm⁻¹. None is given for a value whose free molecule isn't wholly among those atoms."}, "known_errors": ["Where 17 saddles from the same search were set against experiments, mostly for small molecules on silicon and metals, r²SCAN+rVV10's energy from the gas was off by 0.38 eV on average (70% of their mean size), and too low in 16. Against seven measured activation energies of eliminations from silanes, halodisilanes and germanes in the gas, r²SCAN+rVV10 with zero-point terms was off by 0.18 eV on average (8%), and missed our mark on the changes between like reactions (0.28 eV off, or about 100% of their mean size). On those molecules ωB97M-V (7%) and CCSD(T) (5%) met our marks. The highest step of one atom's removal didn't predict the measured activation energies of eight whole etches of Si and SiO₂, and missed our mark. Three of those, all by halogens or their atoms, had a stage for which no path to a stable product was found, and the other five were off by 0.8 eV on average (about 80%). These checks, and any counts of repeated searches, are from calculations in our DFT code, another code. The quickest 26 of 28 steps that were searched afresh in both codes had the same sort of outcome, though in one a search found only a part of the path. Their r²SCAN+rVV10 barriers and other energies differed by a mean 0.018 eV (under 2%), and by at most 0.05 eV but for two reaction energies (0.13 and 0.28 eV), whose searches probably found different products. The other 2 weren't compared.", "In a random 44 steps with a whole barrier, a harder search from another seed moved that by a mean 0.04 eV (3%), and lowered no highest saddle by over 0.05 eV, but in two it found only a barrier 0.3 or 0.5 eV (5 or 48%) higher. Of eight with a partial or stray path, it lowered one by 1.05 eV (75% of those barriers' mean). Of 11 with no barrier, it gave a saddle in one. ", "Energies are electronic ones, extrapolated to no smearing, with no zero-point, thermal or entropy terms and no spin–orbit coupling. They hold for this slab and coverage, and the slab's size wasn't varied for this case.", "A lower adsorbed form may still lie nearby. "], "doubts": ["Some of these results are doubtful; see the notes after them."], "reacting_bonds": {"mechanism_searched": "The reacting Si atom gains F, and the N atom from which it parts gains H. The proton goes by way of NH₃, which takes it and gives up one of its own.", "site_and_mechanism": "by a relay", "bonds_to_form": ["Si112–F126", "N128–H127", "N111–H129"], "bonds_to_break": ["F126–H127", "N128–H129", "Si112–N111"]}, "outcome": "Three saddles were found on the path. The step's largest rise is from the adsorbed complex to the products apart. On the way other bonds change, and later change back (in intermediate 2, H101–F126 and H125–N128 formed, and O97–H101 and N111–H125 parted). ", "values": [{"quantity": "barrier, for a later part of the step", "definition": "The energy of saddle 3 less that of the adsorbed complex. It's the path's largest rise from a minimum to a later saddle. The path itself starts 0.12 eV above the latter, and no barrier between those two was calculated.", "eV": {"r²SCAN+rVV10": 1.07, "CCSD(T) on a cluster": null, "HSE06-D3(BJ)": 1.18, "rev-vdW-DF2": 1.12, "RPBE": 1.23, "ωB97M-V on a cluster": null}, "agreement": "The slab's 3 methods with dispersion span 0.11 eV, or 10% of r²SCAN+rVV10's value.", "zero_point_term_to_add_eV": {"r²SCAN+rVV10": -0.03}}, {"quantity": "saddle's energy from the gas, for a later part of the step", "definition": "The energy of saddle 3 less that of the reactants apart. It's negative where the saddle lies below the gas's level.", "eV": {"r²SCAN+rVV10": -0.75, "CCSD(T) on a cluster": -0.49, "HSE06-D3(BJ)": -0.55, "rev-vdW-DF2": -0.59, "RPBE": 0.17, "ωB97M-V on a cluster": -0.58}, "agreement": "The slab's 3 methods with dispersion agree on the sign, and span 0.20 eV, or 27% of r²SCAN+rVV10's value. RPBE, without dispersion, has the opposite sign to r²SCAN+rVV10.", "zero_point_term_to_add_eV": {"r²SCAN+rVV10": 0.2}}, {"quantity": "reverse barrier, for a part of the step", "definition": "The energy of saddle 3 less that of the path's end. It's the largest such rise on the way back from the path's end.", "eV": {"r²SCAN+rVV10": 0.76, "CCSD(T) on a cluster": 0.85, "HSE06-D3(BJ)": 0.81, "rev-vdW-DF2": 0.75, "RPBE": 1.14, "ωB97M-V on a cluster": 0.81}, "agreement": "The slab's 3 methods with dispersion span 0.06 eV, or 8% of r²SCAN+rVV10's value.", "zero_point_term_to_add_eV": {"r²SCAN+rVV10": 0.04}}, {"quantity": "largest rise", "definition": "Each method's own largest rise from one state to a later one, between the reactants and the products, among the states that it calculated. In r²SCAN+rVV10 it's from the adsorbed complex to the products apart.", "eV": {"r²SCAN+rVV10": 1.11, "CCSD(T) on a cluster": null, "HSE06-D3(BJ)": 1.2, "rev-vdW-DF2": 1.12, "RPBE": 1.23, "ωB97M-V on a cluster": null}, "agreement": "The slab's 3 methods with dispersion span 0.09 eV, or 8% of r²SCAN+rVV10's value."}, {"quantity": "adsorption energy", "definition": "The energy of the adsorbed complex less that of the reactants apart. It's negative where the gas binds, and includes a proton's move to a base. Only places near the reacting sites were searched.", "eV": {"r²SCAN+rVV10": -1.82, "CCSD(T) on a cluster": null, "HSE06-D3(BJ)": -1.73, "rev-vdW-DF2": -1.71, "RPBE": -1.06, "ωB97M-V on a cluster": null}, "agreement": "The slab's 3 methods with dispersion agree on the sign, and span 0.11 eV, or 6% of r²SCAN+rVV10's value. RPBE, without dispersion, has the same sign as r²SCAN+rVV10.", "zero_point_term_to_add_eV": {"r²SCAN+rVV10": 0.23}}, {"quantity": "reaction energy", "definition": "The energy of the products apart less that of the reactants apart. It's negative where the step releases energy. The surface after was relaxed from this path's end, and may not be in its lowest form.", "eV": {"r²SCAN+rVV10": -0.71, "CCSD(T) on a cluster": -0.55, "HSE06-D3(BJ)": -0.53, "rev-vdW-DF2": -0.64, "RPBE": -1.12, "ωB97M-V on a cluster": -0.59}, "agreement": "The slab's 3 methods with dispersion agree on the sign, and span 0.18 eV, or 25% of r²SCAN+rVV10's value. RPBE, without dispersion, has the same sign as r²SCAN+rVV10."}, {"quantity": "reaction energy to the lowest product found", "definition": "The same equation's energy, to the lowest product of a separate search over sites and conformers, which a learned potential proposed and DFT relaxed. No path to that product is given. This case's series take this value. Its route or site: by a relay. In it N111 is bonded to H125, H129 and Si81; H129 is bonded to N111. r²SCAN+rVV10 chose that product, and in RPBE the record's other one is lower.", "eV": {"r²SCAN+rVV10": -0.73, "HSE06-D3(BJ)": -0.55, "rev-vdW-DF2": -0.65, "RPBE": -1.06}, "agreement": "The slab's 3 methods with dispersion agree on the sign, and span 0.18 eV, or 25% of r²SCAN+rVV10's value. RPBE, without dispersion, has the same sign as r²SCAN+rVV10."}, {"quantity": "reaction energy before anything leaves", "definition": "The energy of the path's end less that of the reactants apart.", "eV": {"r²SCAN+rVV10": -1.52, "CCSD(T) on a cluster": -1.34, "HSE06-D3(BJ)": -1.36, "rev-vdW-DF2": -1.34, "RPBE": -0.96, "ωB97M-V on a cluster": -1.4}, "agreement": "The slab's 3 methods with dispersion agree on the sign, and span 0.18 eV, or 12% of r²SCAN+rVV10's value. RPBE, without dispersion, has the same sign as r²SCAN+rVV10.", "zero_point_term_to_add_eV": {"r²SCAN+rVV10": 0.15}}, {"quantity": "desorption energy of what leaves", "definition": "The energy of the products apart less that of the path's end. It includes the surface's relaxation afterwards, and no barrier to it was searched for.", "eV": {"r²SCAN+rVV10": 0.81, "CCSD(T) on a cluster": 0.79, "HSE06-D3(BJ)": 0.84, "rev-vdW-DF2": 0.7, "RPBE": -0.16, "ωB97M-V on a cluster": 0.81}, "agreement": "The slab's 3 methods with dispersion agree on the sign, and span 0.14 eV, or 17% of r²SCAN+rVV10's value. RPBE, without dispersion, has the opposite sign to r²SCAN+rVV10."}], "rate_constants": {"about": "log₁₀ of rates in s⁻¹ over one saddle at one site, by harmonic transition-state theory. Each takes its method's energies, and r²SCAN+rVV10's quantum vibrations of the atoms that the zero-point terms cover, with those under 50 cm⁻¹ raised to that. The spread is that of the methods with dispersion. It isn't the whole error, since tunnelling, other paths, anharmonic motion and the other atoms' entropy are left out. None is given where a barrier is too low for the theory, or from a molecule that the method binds by under 3kT. They haven't been checked against measurements, and aren't rates of growth or etching.", "tables": [{"of": "From the adsorbed complex over saddle 3. That saddle is only a later part's, and an earlier one may lie higher.", "rates": [{"celsius": 25, "log10_per_second": {"r²SCAN+rVV10": -4.9, "HSE06-D3(BJ)": -6.7, "rev-vdW-DF2": -5.7, "RPBE": -7.6}, "spread_in_decades": 1.8}, {"celsius": 250, "log10_per_second": {"r²SCAN+rVV10": 2.9, "HSE06-D3(BJ)": 1.9, "rev-vdW-DF2": 2.4, "RPBE": 1.3}, "spread_in_decades": 1.0}, {"celsius": 600, "log10_per_second": {"r²SCAN+rVV10": 7.1, "HSE06-D3(BJ)": 6.5, "rev-vdW-DF2": 6.8, "RPBE": 6.1}, "spread_in_decades": 0.6}]}, {"of": "Backwards from the path's end over saddle 3. The molecule can desorb instead, so this doesn't rank gases by how readily they react. That saddle is only a later part's, and an earlier one may lie higher.", "rates": [{"celsius": 25, "log10_per_second": {"r²SCAN+rVV10": -2.1, "CCSD(T) on a cluster": -3.5, "HSE06-D3(BJ)": -2.9, "rev-vdW-DF2": -1.8, "RPBE": null, "ωB97M-V on a cluster": -2.9}, "spread_in_decades": 1.7}, {"celsius": 250, "log10_per_second": {"r²SCAN+rVV10": 3.5, "CCSD(T) on a cluster": 2.7, "HSE06-D3(BJ)": 3.1, "rev-vdW-DF2": 3.7, "RPBE": null, "ωB97M-V on a cluster": 3.1}, "spread_in_decades": 1.0}, {"celsius": 600, "log10_per_second": {"r²SCAN+rVV10": 6.4, "CCSD(T) on a cluster": 6.0, "HSE06-D3(BJ)": 6.2, "rev-vdW-DF2": 6.6, "RPBE": null, "ωB97M-V on a cluster": 6.2}, "spread_in_decades": 0.6}]}]}, "notes": ["In the adsorbed complex a proton is already shared or has passed to a base, and no other bond has changed. That is the lowest state found before the highest saddle.", "CCSD(T) on a cluster gave no energy for the adsorbed complex. That calculation wasn't run.", "ωB97M-V on a cluster gave no energy for the adsorbed complex. That calculation wasn't run."], "states": {"about": "All of these are r²SCAN+rVV10's, unless a key names another method. An atom's number is its place in the cell, and a bonded neighbour is any atom within about 1.3 times the sum of the covalent radii, which at a saddle can be a mere contact. Energies count from the surface before the step, with any arriving gas far away. An imaginary wavenumber is from DFT's curvature along a direction that the optimiser's model gave, so its size is roughly a lower limit. Stiff vibrations are the harmonic ones above 1300 cm⁻¹, of the atoms around the reacting bonds alone. A slab's gap and edges are those of the whole thin slab at its k-points, surface states and underside included, so they aren't the material's own. Where a molecule has no bound empty level, its LUMO is a state of its box. The dipole is the whole cell's, and is positive where its positive end is on top. Bader's charges are from VASP's smooth valence density, in basins that critic2 found, and in tests lay up to 0.23 e from those of our DFT code (about 6% of Si's, and 10% of H's). ", "in_order": [{"state": "the surface before the step", "is": "a minimum", "lengths_Å": {"Si112–N111": 1.76}, "stiff_vibrations_per_cm": [1445, 1446, 3017, 3096, 3102, 3444, 3592], "bonded_neighbours_Å": {"N111": "H125 1.02, Si81 1.70, Si112 1.76", "Si112": "N111 1.76, C121 1.86, C117 1.86, C113 1.86"}, "bader_charges_e": {"N111": -2.01, "Si112": 2.86}, "gap_eV": {"r²SCAN+rVV10": 5.41, "HSE06-D3(BJ)": 6.24}, "band_edges_from_the_vacuum_eV": {"r²SCAN+rVV10": {"highest_filled": -6.78, "lowest_empty": -1.37}, "HSE06-D3(BJ)": {"highest_filled": -7.46, "lowest_empty": -1.22}}, "dipole_e_Å": 0.12, "angles_deg": {"Si112–N111–Si81": 125}}, {"state": "the first arriving gas", "is": "a molecule of HF", "lengths_Å": {"F126–H127": 0.92}, "stiff_vibrations_per_cm": [4055], "bonded_neighbours_Å": {"F126": "H127 0.92", "H127": "F126 0.92"}, "bader_charges_e": {"F126": -0.77, "H127": 0.77}, "homo_lumo_gap_eV": {"r²SCAN+rVV10": 9.72, "HSE06-D3(BJ)": 10.73}}, {"state": "the second arriving gas", "is": "a molecule of NH₃", "lengths_Å": {"N128–H129": 1.01}, "stiff_vibrations_per_cm": [1663, 1665, 3449, 3570, 3574], "bonded_neighbours_Å": {"N128": "H130 1.01, H129 1.01, H131 1.01", "H129": "N128 1.01"}, "bader_charges_e": {"N128": -1.23, "H129": 0.41}, "homo_lumo_gap_eV": {"r²SCAN+rVV10": 6.21, "HSE06-D3(BJ)": 6.75}}, {"state": "the adsorbed complex", "is": "a minimum off the path, the lowest that was found before the step's heavy atoms react, which may lie at another site", "energy_eV": -1.82, "lengths_Å": {"N128–H127": 1.1, "F126–H127": 1.41, "N128–H129": 1.03, "F126–H103": 1.68, "F126–H101": 1.68}, "bonded_neighbours_Å": {"H101": "O97 0.99", "H103": "O99 0.99", "F126": "none", "H127": "N128 1.10", "N128": "H131 1.02, H130 1.02, H129 1.03, H127 1.10", "H129": "N128 1.03"}, "bader_charges_e": {"H101": 0.72, "H103": 0.69, "F126": -0.81, "H127": 0.63, "N128": -1.34, "H129": 0.56, "sum over the atoms from the gas": 0.04}, "gap_eV": {"r²SCAN+rVV10": 5.42, "HSE06-D3(BJ)": 6.04}, "dipole_e_Å": 0.56}, {"state": "the path's start", "is": "a minimum", "energy_eV": -1.7, "lengths_Å": {"Si112–F126": 3.7, "N128–H127": 1.01, "N111–H129": 1.77, "F126–H127": 3.24, "N128–H129": 1.06, "Si112–N111": 1.77}}, {"state": "saddle 1", "is": "a saddle", "energy_eV": -1.48, "lengths_Å": {"Si112–F126": 3.55, "N128–H127": 1.01, "N111–H129": 1.18, "F126–H127": 3.29, "N128–H129": 1.46, "Si112–N111": 1.82}, "angles_deg": {"H127–F126–Si112": 66, "N111–Si112–F126": 46, "F126–H127–N128": 78, "H129–N128–H127": 113, "N128–H129–N111": 167, "Si112–N111–H129": 108}, "imaginary_wavenumber_per_cm": 309, "bonded_neighbours_Å": {"N111": "H125 1.07, H129 1.18, Si81 1.75, Si112 1.82", "Si112": "N111 1.82, C113 1.86, C117 1.86, C121 1.86", "F126": "none", "H127": "N128 1.01", "N128": "H127 1.01, H131 1.02, H130 1.02", "H129": "N111 1.18"}, "bader_charges_e": {"N111": -1.95, "Si112": 2.84, "F126": -0.81, "H127": 0.45, "N128": -1.3, "H129": 0.54}, "gap_eV": {"r²SCAN+rVV10": 5.98, "HSE06-D3(BJ)": 6.84}, "dipole_e_Å": 0.29}, {"state": "intermediate 1", "is": "a minimum", "energy_eV": -1.48, "lengths_Å": {"Si112–F126": 3.53, "N128–H127": 1.01, "N111–H129": 1.11, "F126–H127": 3.31, "N128–H129": 1.62, "Si112–N111": 1.83}}, {"state": "saddle 2", "is": "a saddle", "energy_eV": -0.97, "lengths_Å": {"Si112–F126": 3.03, "N128–H127": 1.01, "N111–H129": 1.02, "F126–H127": 3.36, "N128–H129": 2.76, "Si112–N111": 1.87}, "angles_deg": {"H127–F126–Si112": 81, "N111–Si112–F126": 65, "F126–H127–N128": 69, "H129–N128–H127": 120, "N128–H129–N111": 87, "Si112–N111–H129": 106}, "imaginary_wavenumber_per_cm": 236, "bonded_neighbours_Å": {"N111": "H129 1.02, H125 1.05, Si81 1.79, Si112 1.87", "Si112": "C121 1.85, C113 1.85, C117 1.86, N111 1.87", "F126": "none", "H127": "N128 1.01", "N128": "H127 1.01, H131 1.01, H130 1.02", "H129": "N111 1.02"}, "bader_charges_e": {"N111": -1.82, "Si112": 2.82, "F126": -0.81, "H127": 0.42, "N128": -1.3, "H129": 0.48}, "gap_eV": {"r²SCAN+rVV10": 5.29, "HSE06-D3(BJ)": 6.22}, "dipole_e_Å": 0.25}, {"state": "intermediate 2", "is": "a minimum", "energy_eV": -1.46, "lengths_Å": {"Si112–F126": 3.8, "N128–H127": 1.01, "N111–H129": 1.02, "F126–H127": 3.22, "N128–H129": 2.92, "Si112–N111": 1.78}, "other_bonds_since_the_reactants": "H101–F126 and H125–N128 formed, and O97–H101 and N111–H125 parted"}, {"state": "saddle 3", "is": "a saddle", "energy_eV": -0.75, "lengths_Å": {"Si112–F126": 1.75, "N128–H127": 1.01, "N111–H129": 1.02, "F126–H127": 3.6, "N128–H129": 3.21, "Si112–N111": 2.25}, "angles_deg": {"H127–F126–Si112": 85, "N111–Si112–F126": 75, "F126–H127–N128": 62, "H129–N128–H127": 110, "N128–H129–N111": 64, "Si112–N111–H129": 102}, "bonded_neighbours_Å": {"N111": "H129 1.02, H125 1.05, Si81 1.74, Si112 2.25", "Si112": "F126 1.75, C113 1.87, C121 1.89, C117 1.90, N111 2.25", "F126": "Si112 1.75", "H127": "N128 1.01", "N128": "H127 1.01, H131 1.02, H130 1.02", "H129": "N111 1.02"}, "bader_charges_e": {"N111": -1.73, "Si112": 2.86, "F126": -0.88, "H127": 0.43, "N128": -1.29, "H129": 0.44}, "gap_eV": {"r²SCAN+rVV10": 5.1, "HSE06-D3(BJ)": 5.89}, "dipole_e_Å": 0.09}, {"state": "the path's end", "is": "a minimum", "energy_eV": -1.52, "lengths_Å": {"Si112–F126": 1.64, "N128–H127": 1.01, "N111–H129": 1.01, "F126–H127": 4.16, "N128–H129": 3.44, "Si112–N111": 3.6}, "bonded_neighbours_Å": {"N111": "H129 1.01, H125 1.03, Si81 1.68", "Si112": "F126 1.64, C113 1.85, C121 1.85, C117 1.86", "F126": "Si112 1.64", "H127": "N128 1.01", "N128": "H127 1.01, H130 1.02, H131 1.02", "H129": "N111 1.01"}, "bader_charges_e": {"N111": -1.73, "Si112": 2.88, "F126": -0.86, "H127": 0.42, "N128": -1.3, "H129": 0.44}, "gap_eV": {"r²SCAN+rVV10": 5.28, "HSE06-D3(BJ)": 6.13}, "dipole_e_Å": 0.51}, {"state": "the surface after the step", "is": "a minimum", "lengths_Å": {"N111–H129": 1.01}, "stiff_vibrations_per_cm": [1567, 3450, 3495, 3591], "bonded_neighbours_Å": {"N111": "H129 1.01, H125 1.02, Si81 1.71", "H129": "N111 1.01"}, "bader_charges_e": {"N111": -1.68, "H129": 0.47}, "gap_eV": {"r²SCAN+rVV10": 6.0, "HSE06-D3(BJ)": 6.93}, "band_edges_from_the_vacuum_eV": {"r²SCAN+rVV10": {"highest_filled": -7.45, "lowest_empty": -1.45}, "HSE06-D3(BJ)": {"highest_filled": -8.25, "lowest_empty": -1.32}}, "dipole_e_Å": 0.05}, {"state": "the first leaving gas", "is": "a molecule of NH₃", "lengths_Å": {"N128–H127": 1.01}, "stiff_vibrations_per_cm": [1663, 1664, 3448, 3569, 3572], "bonded_neighbours_Å": {"H127": "N128 1.01", "N128": "H130 1.01, H127 1.01, H131 1.01"}, "bader_charges_e": {"H127": 0.41, "N128": -1.22}, "homo_lumo_gap_eV": {"r²SCAN+rVV10": 6.21, "HSE06-D3(BJ)": 6.76}}, {"state": "the second leaving gas", "is": "a molecule of SiC₃H₉F", "lengths_Å": {"Si112–F126": 1.61}, "stiff_vibrations_per_cm": [1441, 1444, 3018, 3098, 3102], "bonded_neighbours_Å": {"Si112": "F126 1.61, C113 1.86, C117 1.86, C121 1.86", "F126": "Si112 1.61"}, "bader_charges_e": {"Si112": 2.92, "F126": -0.86}, "homo_lumo_gap_eV": {"r²SCAN+rVV10": 7.29, "HSE06-D3(BJ)": 7.62}}]}, "structures": {"about": "Positions in Å of the reacting groups and the atoms that hold them, with the vacuum along +z. The minima and saddles are r²SCAN+rVV10's. The slab is periodic in its plane, so two bonded atoms may be printed a cell apart.", "the path's start": "Si81 5.15 12.23 12.86; N111 5.08 11.61 14.46; Si112 5.27 12.68 15.85; C113 7.08 12.92 16.22; H114 7.59 13.40 15.38; H115 7.23 13.54 17.11; H116 7.56 11.95 16.40; C117 4.41 14.29 15.49; H118 4.86 14.81 14.64; H119 3.35 14.15 15.28; H120 4.48 14.96 16.36; C121 4.46 11.83 17.32; H122 4.63 12.41 18.23; H123 3.38 11.74 17.20; H124 4.89 10.84 17.48; H125 5.72 10.80 14.58; F126 6.38 9.23 15.16; H127 3.32 9.44 16.21; N128 3.24 9.61 15.22; H129 3.84 10.45 14.95; H130 3.64 8.80 14.68; H131 2.28 9.83 14.95", "saddle 1": "Si81 5.16 12.19 12.83; N111 5.12 11.59 14.47; Si112 5.48 12.76 15.82; C113 7.33 12.91 15.94; H114 7.76 13.42 15.08; H115 7.61 13.48 16.84; H116 7.79 11.92 16.02; C117 4.60 14.35 15.45; H118 4.97 14.84 14.55; H119 3.52 14.20 15.33; H120 4.74 15.05 16.28; C121 4.81 11.96 17.37; H122 5.11 12.55 18.24; H123 3.72 11.90 17.36; H124 5.23 10.95 17.49; H125 5.82 10.80 14.59; F126 6.47 9.43 15.09; H127 3.41 9.71 16.28; N128 3.27 9.92 15.30; H129 4.19 10.94 14.80; H130 3.48 9.07 14.77; H131 2.30 10.18 15.14", "saddle 2": "Si81 5.17 12.24 12.80; N111 4.96 11.79 14.52; Si112 6.21 12.32 15.81; C113 7.94 11.94 15.28; H114 8.01 11.72 14.21; H115 8.60 12.79 15.48; H116 8.31 11.06 15.82; C117 5.88 14.15 15.94; H118 6.19 14.70 15.04; H119 4.82 14.37 16.11; H120 6.44 14.57 16.78; C121 5.69 11.44 17.35; H122 6.34 11.74 18.18; H123 4.66 11.66 17.63; H124 5.80 10.36 17.20; H125 4.78 10.77 14.70; F126 6.39 9.42 14.99; H127 3.40 9.36 16.54; N128 3.31 9.65 15.57; H129 4.06 12.19 14.81; H130 3.51 8.83 15.01; H131 2.35 9.91 15.41", "saddle 3": "Si81 5.18 12.23 12.88; N111 4.99 11.79 14.54; Si112 6.64 11.21 15.96; C113 8.26 11.75 15.23; H114 8.18 11.96 14.16; H115 8.64 12.65 15.72; H116 9.02 10.96 15.35; C117 5.96 12.71 16.90; H118 5.95 13.63 16.30; H119 4.95 12.56 17.30; H120 6.61 12.89 17.76; C121 6.83 10.05 17.44; H122 7.25 10.57 18.30; H123 5.85 9.66 17.75; H124 7.46 9.18 17.22; H125 4.33 10.99 14.76; F126 6.41 9.81 14.93; H127 3.22 9.54 16.59; N128 3.22 9.73 15.59; H129 4.58 12.58 15.02; H130 3.38 8.85 15.11; H131 2.29 10.06 15.33", "the path's end": "Si81 5.09 12.25 12.84; N111 5.06 11.59 14.39; Si112 7.62 10.63 16.74; C113 8.48 11.68 15.49; H114 7.82 11.95 14.66; H115 8.84 12.61 15.95; H116 9.36 11.18 15.08; C117 6.16 11.44 17.57; H118 6.19 12.53 17.45; H119 5.22 11.08 17.13; H120 6.13 11.22 18.64; C121 8.80 9.91 17.98; H122 9.25 10.70 18.59; H123 8.29 9.22 18.66; H124 9.61 9.37 17.48; H125 4.33 10.97 14.75; F126 7.03 9.32 15.93; H127 2.94 9.43 16.69; N128 3.13 9.66 15.72; H129 5.36 12.21 15.13; H130 3.38 8.79 15.25; H131 2.27 10.00 15.31"}, "notes_on_the_results": {"doubts": ["At the path's start F126–H127 parted already. No saddle was located for that, and one may lie higher.", "Another proposed path, which might be lower, came to nothing in DFT. It reacted in another way first."]}, "run_times": ["relaxations with the learned potential PET-MAD and D3(BJ) (125 atoms): 203 s on 8 vCPUs (Intel Xeon).", "search for the step's paths with the learned potential PET-MAD and D3(BJ) (131 atoms): 7,341 s on 16 vCPUs (AMD EPYC).", "starts for a second search with the learned potential PET-MAD and D3(BJ) (131 atoms): 496 s on 8 vCPUs (AMD EPYC).", "searches for saddles and their ends with a learned potential, and not DFT (131 atoms): 374 s on one shared H100.", "single points on a second search's paths with the learned potential PET-MAD and D3(BJ) (131 atoms): 394 s on 4 vCPUs (Intel Xeon).", "search for the lowest product with the learned potential PET-MAD and D3(BJ), 2 runs (127 to 131 atoms): 412 to 502 s each on 16 vCPUs (AMD EPYC).", "first guesses at the step's saddles with the learned potential PET-MAD and D3(BJ) (127 atoms): 417 s on 16 vCPUs (AMD EPYC).", "relaxations with a learned potential, and not DFT (113 atoms): 37 s on one shared H100.", "checks of the proposed structures with the learned potential PET-MAD and D3(BJ) (127 atoms): 83 s on 8 vCPUs (AMD EPYC).", "search for adsorbed complexes with the learned potential PET-MAD and D3(BJ), 4 runs (131 atoms): 807 to 1,013 s each on 16 vCPUs (AMD EPYC, Intel Xeon).", "single points of a molecule or a capped cluster in HSE06-D3(BJ), ωB97M-V, r²SCAN+rVV10, in a triple-zeta basis, in PySCF, 10 runs (2 to 25 atoms): 8 to 288 s each on 8 vCPUs (AMD EPYC, Intel Xeon).", "CCSD(T) of a molecule or a capped cluster in a triple-zeta basis, with MP2 in a quadruple-zeta one, in PySCF, 6 runs (2 to 19 atoms): 6 to 248 s each on 8 vCPUs (AMD EPYC, Intel Xeon).", "CCSD(T) of a molecule or a capped cluster in a triple-zeta basis, with MP2 in a quadruple-zeta one, in PySCF, 4 runs (25 atoms): 514 to 628 s each on 16 vCPUs (AMD EPYC, Intel Xeon)."]}